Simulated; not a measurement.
{"formula": "Cu5Ga", "space_group": "C2/m", "property": "Bader charges", "method": {"name": "r²SCAN, with Bader's analysis of the density", "program": "our DFT code", "known_error": "In our tests on over 100 crystals, our DFT code's and VASP's mean charges of an element differed by 0.01 e in the median, and by about 0.3 e at most, in perchlorates, where our DFT code's match a calculation with all the electrons."}, "notes": ["A Bader charge is not an oxidation state: in a salt it's usually smaller, and in an alloy it also counts how the atoms share the space.", "Our own script averages the atoms' charges, and gives any maximum of the density on a bond between two like atoms of a non-metal or metalloid to those atoms.", "Electrons between the atoms, as in an electride, count as an atom's unless the density has a maximum there."], "structure": {"cell": {"a": 8.12, "b": 3.649, "c": 5.113, "beta": 109.33}, "sites": [["Cu", "2a", 0, 0, 0], ["Cu", "4i", 0.3322, 0, 0.6701], ["Cu", "4i", 0.3339, 0, 0.1639], ["Ga", "2c", 0, 0, 0.5]], "relaxed_in": "r²SCAN", "starting_structure": "a calculated one from the Alexandria database"}, "values": {"mean_charges_e": {"Cu": -0.05, "Ga": 0.26}, "mean_basin_volumes_Å3": {"Cu": 11.8, "Ga": 12.6}}, "ground_state": {"method": "r²SCAN", "program": "our DFT code", "energy_above_hull_meV_per_atom": 7, "magnetic_order": "none"}, "notes_on_the_results": {"notes": ["The remaining notes are on the crystal's structure and ground state.", "The crystal lies 7 meV per atom above another structure of this formula, one built by analogy with a form of Cu₅Al, in space group P-62m."]}, "run_times": {"this_property": ["Our DFT code, r²SCAN single point with Bader charges (6 atoms, 1,280 k-points): 57 s on 4 vCPUs (Intel Xeon)."]}}